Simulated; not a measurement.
{"formula": "CeOI", "space_group": "P4/nmm", "property": "magnetic ground state among collinear orders", "method": {"name": "r²SCAN+rVV10", "program": "dft", "known_error": "On compounds of Ce, Yb and the actinides in our tests, it told rightly whether a magnet has a net moment or is an antiferromagnet in 29 of 41, and gave moments to 30 of 43 that have no magnetic order. Its competing phases and elements may have used any of our builds. Put on one zero, their energies agreed within 0.13 meV per atom in nine of ten, but about one magnetic run in fifty ended in another state."}, "notes": ["The moments are spins alone, and a site's is that within a sphere whose radius is about 0.4 of its atom's shortest bond.", "The values with spin–orbit coupling rest on a further run, with no atom moved and the spins started along c. All the others leave it out. A small change in Ce's spin doesn't show that the coupling matters little.", "r²SCAN leaves the 4f electron of trivalent Ce at the Fermi level, which can make an insulator a metal. A partly filled 4f shell has several states in r²SCAN, and a calculation can end in one that is up to 0.1 eV per atom above the lowest.", "Beside the open 4f shell of trivalent Ce, Eu or Yb, the gap in r²SCAN+rVV10 usually opens at the 4f levels, and was 4 to 8 times too narrow in our tests on five oxides.", "The moment on Ce is the spin alone, without the orbital moment, which opposes the spin and is usually larger."], "caution": "Some of these results are doubtful; see the notes after them.", "structure": {"origin_choice": 2, "cell": {"a": 4.108, "c": 9.112}, "sites": [["Ce", "2c", 0.25, 0.25, 0.1283], ["O", "2a", 0.75, 0.25, 0], ["I", "2c", 0.25, 0.25, 0.6682]], "relaxed_in": "r²SCAN+rVV10", "starting_structure": "a calculated one from the Open Quantum Materials Database"}, "values": {"magnetic_order": "ferromagnetic", "kind_of_order_is_decided_in_this_method": false, "net_moment_μB_per_formula_unit": 1.0, "magnetisation_T": 0.15, "site_moments_μB": {"Ce": 0.94}, "with_spin_orbit": {"sizes_of_spin_moments_μB": {"Ce": 0.93}, "net_spin_moment_μB_per_formula_unit": 0.99}, "without_it_on_the_same_k_points": {"sizes_of_spin_moments_μB": {"Ce": 0.94}, "net_spin_moment_μB_per_formula_unit": 1.0}, "list_of_orders_from_another_structure_or_filling": [{"order": "spins opposed in half of the Ce–Ce pairs at 3.73 Å, half at 4.09 Å and half at 7.43 Å", "energy_meV_per_magnetic_atom": -108}, {"order": "spins opposed in 1/4 of the Ce–Ce pairs at 3.73 Å, half at 4.09 Å and 1/4 at 7.43 Å", "energy_meV_per_magnetic_atom": -97}, {"order": "spins opposed in none of the Ce–Ce pairs at 3.73 Å, none at 4.09 Å and all at 7.43 Å", "energy_meV_per_magnetic_atom": -44}, {"order": "spins opposed in all of the Ce–Ce pairs at 3.73 Å, none at 4.09 Å and none at 7.43 Å", "energy_meV_per_magnetic_atom": -26}, {"order": "parallel spins", "energy_meV_per_magnetic_atom": 0}]}, "ground_state": {"method": "r²SCAN+rVV10", "program": "dft", "energy_above_hull_meV_per_atom": 0}, "notes_on_the_results": {"notes": ["By their coarse meshes of k-points, the list's energies can be several meV off.", "The magnetic order is undecided, since no other order was obtained on this structure. The values are for the one that reached it.", "This is the lowest state found from eight collinear starts. The list's distances and energies, per Ce, are from rougher runs with fewer k-points, on the structure to which parallel spins first relaxed. With the two compared states relaxed and with the full k-points, the lowest of them no longer lies lower. The list leaves out further states, from −26 up.", "Parallel spins gain 113 meV per Ce by a distortion that changes the crystal's symmetry, to which an opposed start led. Much of that gain may come from another filling of the f orbitals, and not from the atoms' moves. No other order was obtained there, so none is compared with it.", "A distortion to a lower symmetry strains the crystal by up to 0.2% and shifts atoms by up to 0.02 Å, which is averaged out in the structure that is given.", "The list is from before parallel spins gained 113 meV per Ce, so its differences hold much of that gain, and aren't couplings of the spins."]}}